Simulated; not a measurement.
{"formula": "Sr3SbBO3", "space_group": "P6_3/mmc", "property": "point defect", "of": {"defect": "interstitial H"}, "method": {"name": "HSE06 supercell at one k-point, with the atoms held where r²SCAN left them after a search in PBEsol, and corrected for its size", "program": "VASP 6.6.1, with our DFT code for the band gap and the permittivities, and pydefect 0.10.1 for the correction", "known_error": "Hydrogen's levels were 0.09 eV from measured ones on average in eight semiconductors; it binds localised holes less deeply than our study in r²SCAN, by up to 2 eV in the widest gaps."}, "notes": ["Charges from +1 to −1 were calculated, in a supercell of 64 atoms whose images lie 10.7 Å apart. There, at one mean-value k-point, away from Γ, VASP relaxed ten defect structures with PBEsol, and then, with r²SCAN, the best at each charge that the defect held. A relaxation stops, often at its first step in the second functional, once it is predicted to gain under 4 meV more in the first or 8 meV in the second, and that gain is counted. One that runs out of steps may have up to 50 meV left. The size correction (after Kumagai and Oba) uses a static permittivity of 10.4 to 11.3 by axis.", "Only its likeliest places were calculated, so a lower one may have been missed. Only the nearest neighbours are listed, so longer bonds may be left out.", "The remaining notes are on the crystal's structure and ground state.", "The gap in r²SCAN is typically 20 to 30% too narrow, by our tests.", "With spin–orbit coupling a gap in r²SCAN is usually too narrow, so it needn't be nearer the real one than the gap without."], "caution": "Some of these results are doubtful; see the notes after them.", "values": {"host_band_gap_eV": 2.93, "stable_charges": [1, -1], "transition_levels": [{"charges": "+1/-1", "above_valence_band_eV": 1.42, "below_conduction_band_eV": 1.5}]}, "structure": {"cell": {"a": 5.344, "c": 13.673}, "sites": [["Sr", "2b", 0, 0, 0.25], ["Sr", "4f", "1/3", "2/3", 0.6112], ["Sb", "2a", 0, 0, 0], ["B", "2c", "1/3", "2/3", 0.25], ["O", "6h", 0.4829, 0.9658, 0.25]], "relaxed_in": "r²SCAN", "starting_structure": "a calculated one, made by putting other elements into a structure from the Materials Project or the Crystallography Open Database and relaxing it with the learned potential PET-OMat"}, "ground_state": {"method": "r²SCAN", "program": "our DFT code", "energy_above_hull_meV_per_atom": 0, "magnetic_order": "none"}, "notes_on_the_results": {"notes": ["VASP then ran HSE06 on four of the defect's structures and on the perfect cell, with the atoms held. Those are the states that were stable in r²SCAN or might become so, and the hybrid hasn't tested any other charge. The valence-band top is the perfect cell's highest level, moved by r²SCAN's step from its k-point to the true top, and the gap of 2.9 eV is HSE06's by our DFT code. These values leave out spin–orbit coupling, which narrows the ground state's gap by 0.15 eV.", "As the Fermi level rises through the gap, the defect's charge goes from +1 to −1. (+1/−1) lies 1.42 eV above the valence-band top and 1.50 eV below the conduction-band bottom. It takes more than one electron at once (negative U), and there the charge 0 lies 0.20 eV higher.", "Counting from the valence-band top, the study from r²SCAN's energies, in the same gap, has (+1/0) unsettled at 1.20 eV; (0/−1) at 1.46 eV. That study's energy at a charge of 0 isn't plain r²SCAN's, whose self-interaction tends to spread a carrier. The trapped hole's energy is taken from its orbital, as calculated in the same structure without that carrier.", "At a charge of +1, it has 1 Sb at 1.75 Å. At a charge of −1, it has 1 B at 1.35 Å.", "With self-interaction taken out, the study in r²SCAN traps a hole 1.46 eV from the valence-band top, at a charge of 0. Methods can differ by half an eV or more on such a carrier, even on one structure.", "HSE06 often makes so wide a gap too narrow, by a few tenths of an eV or, in the widest, by over 2 eV, so levels may lie further from one edge or both than is given, and one just inside the true gap may be missed."]}, "run_times": {"this_property": ["Our DFT code, r²SCAN single point (16 atoms, 50 k-points): 6 s on 4 vCPUs (AMD EPYC 9R45).", "Our DFT code, HSE06 single point with band energies (16 atoms, 50 k-points, bands at 3 k-points): 56 s on 16 vCPUs (AMD EPYC).", "Our DFT code, r²SCAN single point with band energies (16 atoms, 108 k-points, bands at 4 k-points): 11 s on 4 vCPUs (Intel Xeon Platinum 8375C).", "Our DFT code, r²SCAN DFPT Γ-point phonons, permittivity and Born charges with their ground state (16 atoms, 50 k-points, further k-points of its own for the field's response): 5.2 min on 4 vCPUs (Intel Xeon Platinum 8175M).", "pydefect, finite-size charge corrections, 18 runs: 2 to 5 s each on 4 vCPUs, summing to 47 s.", "Its runs, timed or not, include those on the perfect crystal, and the semilocal search for the defect's structures."]}}